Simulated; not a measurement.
{"material": "monolayer Bi₂Te₃ on RhTe₂", "family": "contacts to monolayer semiconductors", "design": {"channel": "Bi2Te3", "contact": "RhTe2", "face": null}, "system": "monolayer Bi₂Te₃ on RhTe₂", "channel": "Bi₂Te₃", "contact": "RhTe₂", "contact_structure": "1T", "contact_face": "(0001)", "method": "One unstrained sheet on a slab of the contact, relaxed in r²SCAN+rVV10 by our DFT code, with 0.1 eV of Gaussian smearing, from a structure that the learned potential PET-MAD had chosen and relaxed. The Fermi level and the electrostatic potential are from r²SCAN+rVV10 single points in our DFT code. The work of separation is from r²SCAN+rVV10 single points on the whole and its two parts, in our DFT code. The free sheet's HSE06 band edges, from our DFT code, with spin–orbit shifts from HSE06 runs with and without the coupling in our DFT code, are placed by the electrostatic potential at the sheet's innermost atoms. The values are the cells' weighted mean. The contact's top face has distorted and its underside hasn't, so the change in the vacuum level is counted from that top face, with the sheet removed and the contact's atoms left in place. That face's work function is from a single point on each bare slab, in r²SCAN+rVV10 in our DFT code, and wasn't checked against experiment. The check against measurements used spin–orbit shifts from r²SCAN+rVV10 in VASP, and wasn't repeated with the shifts that are used here.", "check_against_measurements": {"summary": "Against published spectra of 18 monolayers on clean conductors (such as those of Bruix et al.), hole barriers were 0.20 eV off (root mean square, and 0.64 at worst), and the change from one channel to another 0.13 eV off, while three monolayer transistors' electron barriers (Xing et al. and Liu et al.) were 0.16 to 0.63 eV under the calculated ones. The change from one contact to another is much less sure: in those spectra it was 0.23 eV off, no better than predicting no change (0.20), and in devices, mostly of thicker flakes that were calculated as one sheet, it was 0.34 eV off against 0.42, a gain that rests on one laboratory's series, with only 5 of 14 large calculated changes measured at half their size or more. One more measured contact gave no result, as its relaxation didn't settle. A later comparison, with one spectrum each of MoSSe, WSSe, PtTe₂, phosphorene, arsenene and PbI₂ (such as that of Sakano et al.), was worse: their hole barriers were 0.38 eV off (0.73 for phosphorene), and a change of channel 0.41 eV, against 0.73 for predicting none. Beyond those, only the dichalcogenides of Mo and W, PtSe₂, InSe and GaSe were compared. The other properties, the metallic compounds and most of the other contacts weren't.", "properties": {"electron barrier": {"bar": "missed, with an error of 0.23 eV in a change of contact in spectra, against 0.20 for predicting no change, though it met the bar in devices and, over all the spectra, for a change of channel", "least_change_taken_as_resolved": "0.45 eV"}, "hole barrier": {"bar": "missed, with an error of 0.23 eV in a change of contact in spectra, against 0.20 for predicting no change, though it met the bar in devices and, over all the spectra, for a change of channel", "least_change_taken_as_resolved": "0.45 eV"}}, "failed": {"a barrier's change between two contacts, against spectra": "an error in a change of 0.23 eV, against a bar of 0.40 and 0.20 for predicting no change, though it beat that against devices"}}, "limits": "This is an ideal, clean and static contact to an undoped sheet, unlike a metal that is evaporated straight onto one. The free sheet's edges are moved rigidly, which leaves out the contact's screening of the gap and the mixing of their states. Barriers read from transistors can be far lower. Only pure Fe, Co and Ni have spin, and no charge density wave is looked for, though a contact's free top layer can relax into one. The sheet can shift one thin slab's work function by up to about 0.3 eV.", "caution": "Some of these results are doubtful; see the notes after them.", "definitions": "The electron barrier is the sheet's conduction edge less the Fermi level, and the hole barrier the Fermi level less its valence edge. The spacing is between the two facing planes of atoms. The work of separation parts the two without letting either relax.", "free_sheet": {"structure": "quintuple layer", "lattice_A": [4.372, 4.372], "ionisation_energy_eV": 5.577, "electron_affinity_eV": 5.139}, "values": {"electron_barrier_eV": -0.374, "hole_barrier_eV": 0.812, "work_function_of_slab_underside_eV": 5.2, "work_function_of_bare_top_face_eV": 5.13, "vacuum_level_change_on_adding_sheet_eV": -0.353, "rigid_work_of_separation_J_per_m2": 0.32, "spacing_between_outer_planes_A": 3.271}, "cells": [{"contact_thickness": "2 layers", "contact_strains": [-0.0165, -0.0165], "area_A2": 115.88, "weight": 0.24, "values": {"electron_barrier_eV": -0.295, "hole_barrier_eV": 0.733, "work_function_of_slab_underside_eV": 5.186, "work_function_of_bare_top_face_eV": 5.162, "vacuum_level_change_on_adding_sheet_eV": -0.306, "rigid_work_of_separation_J_per_m2": 0.293, "spacing_between_outer_planes_A": 3.379}, "largest_force_eV_per_A": 0.031, "structure_from_learned_potential": {"cell_A": [[-2.186, 11.359, 0.0], [-8.744, -7.573, 0.0], [0.0, 0.0, 33.405]], "symbols": ["Bi", "Bi", "Te", "Te", "Te", "Bi", "Bi", "Te", "Te", "Te", "Bi", "Bi", "Te", "Te", "Te", "Bi", "Bi", "Te", "Te", "Te", "Bi", "Bi", "Te", "Te", "Te", "Bi", "Bi", "Te", "Te", "Te", "Bi", "Bi", "Te", "Te", "Te", "Te", "Te", "Te", "Te", "Te", "Te", "Te", "Te", "Te", "Rh", "Rh", "Rh", "Rh", "Rh", "Rh", "Rh", "Rh", "Rh", "Te", "Te", "Te", "Te", "Te", "Te", "Te", "Te", "Te", "Te", "Te", "Te", "Te", "Te", "Te", "Te", "Te", "Te", "Rh", "Rh", "Rh", "Rh", "Rh", "Rh", "Rh", "Rh", "Rh", "Te", "Te", "Te", "Te", "Te", "Te", "Te", "Te", "Te"], "positions_A": [[-13.172, 1.895, 24.664], [-13.169, 4.442, 20.536], [-10.986, 3.172, 22.588], [-13.157, 1.932, 18.813], [-13.18, 4.427, 26.394], [-15.366, 5.682, 24.668], [-15.356, 8.212, 20.548], [-13.171, 6.946, 22.63], [-15.391, 5.711, 18.81], [-15.366, 8.2, 26.396], [-10.989, 5.674, 24.673], [-11.0, 8.196, 20.55], [-8.793, 6.93, 22.588], [-10.982, 5.709, 18.778], [-10.98, 8.209, 26.394], [-13.175, 9.467, 24.675], [-13.173, 11.987, 20.534], [-10.997, 10.736, 22.609], [-13.178, 9.461, 18.796], [-13.186, 12.004, 26.397], [-6.622, 5.678, 24.671], [-6.602, 8.194, 20.544], [-4.432, 6.945, 22.621], [-6.578, 5.664, 18.785], [-6.616, 8.21, 26.388], [-8.806, 9.463, 24.662], [-8.82, 11.991, 20.528], [-6.62, 10.736, 22.572], [-8.81, 9.426, 18.824], [-8.812, 11.985, 26.39], [-10.99, 13.256, 24.67], [-10.986, 15.774, 20.496], [-8.817, 14.509, 22.594], [-11.027, 13.238, 18.77], [-10.989, 15.777, 26.405], [-1.456, 7.595, 15.51], [-4.373, 5.047, 15.514], [-0.723, 3.816, 15.511], [-7.251, 2.558, 15.501], [-3.598, 1.242, 15.436], [0.008, -0.017, 15.516], [-6.55, -1.209, 15.409], [-5.132, 8.812, 15.428], [-8.051, 6.337, 15.494], [-2.189, 5.489, 14.072], [-5.072, 2.945, 14.05], [-1.397, 1.697, 14.057], [-8.035, 0.483, 14.045], [-4.358, -0.838, 13.989], [-2.92, 9.259, 14.054], [-7.298, -3.34, 14.041], [-5.858, 6.686, 14.046], [-8.744, 4.212, 14.064], [-8.758, -1.64, 12.631], [-2.877, 3.378, 12.636], [-7.979, -5.452, 12.611], [-5.836, 0.863, 12.607], [-2.151, -0.393, 12.61], [-9.497, 2.137, 12.611], [-5.102, -2.963, 12.606], [-3.662, 7.148, 12.635], [-6.56, 4.592, 12.614], [-1.457, 7.573, 9.871], [-4.372, 5.048, 9.871], [-0.729, 3.786, 9.871], [-7.287, 2.524, 9.871], [-3.643, 1.262, 9.871], [0.0, 0.0, 9.871], [-6.558, -1.262, 9.871], [-5.101, 8.835, 9.871], [-8.015, 6.31, 9.871], [-2.186, 5.469, 8.461], [-5.101, 2.945, 8.461], [-1.457, 1.683, 8.461], [-8.015, 0.421, 8.461], [-4.372, -0.841, 8.461], [-2.915, 9.256, 8.461], [-7.287, -3.366, 8.461], [-5.829, 6.731, 8.461], [-8.744, 4.207, 8.461], [-8.744, -1.683, 7.0], [-2.915, 3.366, 7.0], [-8.015, -5.469, 7.0], [-5.829, 0.841, 7.0], [-2.186, -0.421, 7.0], [-9.473, 2.104, 7.0], [-5.101, -2.945, 7.0], [-3.643, 7.152, 7.0], [-6.558, 4.628, 7.0]]}, "structure_after_dft": {"cell_A": [[-2.186, 11.359, 0.0], [-8.744, -7.573, 0.0], [0.0, 0.0, 33.405]], "symbols": ["Bi", "Bi", "Te", "Te", "Te", "Bi", "Bi", "Te", "Te", "Te", "Bi", "Bi", "Te", "Te", "Te", "Bi", "Bi", "Te", "Te", "Te", "Bi", "Bi", "Te", "Te", "Te", "Bi", "Bi", "Te", "Te", "Te", "Bi", "Bi", "Te", "Te", "Te", "Te", "Te", "Te", "Te", "Te", "Te", "Te", "Te", "Te", "Rh", "Rh", "Rh", "Rh", "Rh", "Rh", "Rh", "Rh", "Rh", "Te", "Te", "Te", "Te", "Te", "Te", "Te", "Te", "Te", "Te", "Te", "Te", "Te", "Te", "Te", "Te", "Te", "Te", "Rh", "Rh", "Rh", "Rh", "Rh", "Rh", "Rh", "Rh", "Rh", "Te", "Te", "Te", "Te", "Te", "Te", "Te", "Te", "Te"], "positions_A": [[-13.173, 1.895, 24.649], [-13.174, 4.431, 20.543], [-10.989, 3.169, 22.58], [-13.161, 1.925, 18.829], [-13.181, 4.424, 26.364], [-15.367, 5.685, 24.65], [-15.367, 8.215, 20.556], [-13.176, 6.947, 22.625], [-15.394, 5.703, 18.83], [-15.368, 8.196, 26.376], [-10.992, 5.681, 24.654], [-11.002, 8.188, 20.552], [-8.794, 6.926, 22.582], [-10.991, 5.698, 18.792], [-10.98, 8.205, 26.371], [-13.179, 9.465, 24.66], [-13.166, 11.987, 20.541], [-11.002, 10.725, 22.606], [-13.181, 9.458, 18.818], [-13.186, 12.001, 26.373], [-6.617, 5.676, 24.653], [-6.61, 8.193, 20.551], [-4.429, 6.943, 22.619], [-6.584, 5.668, 18.802], [-6.616, 8.206, 26.358], [-8.81, 9.461, 24.645], [-8.82, 11.992, 20.544], [-6.621, 10.732, 22.575], [-8.805, 9.43, 18.839], [-8.812, 11.981, 26.359], [-10.996, 13.252, 24.652], [-10.994, 15.771, 20.505], [-8.82, 14.507, 22.588], [-11.018, 13.231, 18.786], [-10.99, 15.774, 26.368], [-1.471, 7.587, 15.467], [-4.37, 5.035, 15.472], [-0.734, 3.82, 15.469], [-7.25, 2.554, 15.454], [-3.589, 1.248, 15.394], [0.005, -0.024, 15.465], [-6.57, -1.213, 15.365], [-5.132, 8.786, 15.389], [-8.058, 6.326, 15.438], [-2.197, 5.486, 14.025], [-5.072, 2.942, 14.011], [-1.392, 1.704, 14.018], [-8.054, 0.482, 14.014], [-4.36, -0.844, 13.993], [-2.928, 9.252, 14.016], [-7.31, -3.346, 14.008], [-5.856, 6.668, 14.01], [-8.746, 4.201, 14.026], [-8.764, -1.639, 12.604], [-2.877, 3.371, 12.603], [-7.974, -5.455, 12.58], [-5.84, 0.845, 12.602], [-2.164, -0.393, 12.6], [-9.513, 2.132, 12.579], [-5.103, -2.966, 12.602], [-3.674, 7.143, 12.601], [-6.563, 4.575, 12.582], [-1.457, 7.573, 9.891], [-4.372, 5.048, 9.891], [-0.729, 3.786, 9.891], [-7.287, 2.524, 9.891], [-3.643, 1.262, 9.891], [0.0, 0.0, 9.891], [-6.558, -1.262, 9.891], [-5.101, 8.835, 9.891], [-8.015, 6.31, 9.891], [-2.186, 5.469, 8.499], [-5.101, 2.945, 8.499], [-1.457, 1.683, 8.499], [-8.015, 0.421, 8.499], [-4.372, -0.841, 8.499], [-2.915, 9.256, 8.499], [-7.287, -3.366, 8.499], [-5.829, 6.731, 8.499], [-8.744, 4.207, 8.499], [-8.744, -1.683, 7.039], [-2.915, 3.366, 7.039], [-8.015, -5.469, 7.039], [-5.829, 0.841, 7.039], [-2.186, -0.421, 7.039], [-9.473, 2.104, 7.039], [-5.101, -2.945, 7.039], [-3.643, 7.152, 7.039], [-6.558, 4.628, 7.039]]}}, {"contact_thickness": "2 layers", "contact_strains": [0.0052, 0.0052], "area_A2": 215.2, "weight": 0.76, "values": {"electron_barrier_eV": -0.399, "hole_barrier_eV": 0.837, "work_function_of_slab_underside_eV": 5.205, "work_function_of_bare_top_face_eV": 5.12, "vacuum_level_change_on_adding_sheet_eV": -0.368, "rigid_work_of_separation_J_per_m2": 0.329, "spacing_between_outer_planes_A": 3.237}, "largest_force_eV_per_A": 0.008, "structure_from_learned_potential": {"cell_A": [[-4.372, 15.145, 0.0], [-10.93, -11.359, 0.0], [0.0, 0.0, 33.063]], "symbols": ["Bi", "Bi", "Te", "Te", "Te", "Bi", "Bi", "Te", "Te", "Te", "Bi", "Bi", "Te", "Te", "Te", "Bi", "Bi", "Te", "Te", "Te", "Bi", "Bi", "Te", "Te", "Te", "Bi", "Bi", "Te", "Te", "Te", "Bi", "Bi", "Te", "Te", "Te", "Bi", "Bi", "Te", "Te", "Te", "Bi", "Bi", "Te", "Te", "Te", "Bi", "Bi", "Te", "Te", "Te", "Bi", "Bi", "Te", "Te", "Te", "Bi", "Bi", "Te", "Te", "Te", "Bi", "Bi", "Te", "Te", "Te", "Te", "Te", "Te", "Te", "Te", "Te", "Te", "Te", "Te", "Te", "Te", "Te", "Te", "Te", "Te", "Te", "Rh", "Rh", "Rh", "Rh", "Rh", "Rh", "Rh", "Rh", "Rh", "Rh", "Rh", "Rh", "Rh", "Rh", "Rh", "Rh", "Te", "Te", "Te", "Te", "Te", "Te", "Te", "Te", "Te", "Te", "Te", "Te", "Te", "Te", "Te", "Te", "Te", "Te", "Te", "Te", "Te", "Te", "Te", "Te", "Te", "Te", "Te", "Te", "Te", "Te", "Te", "Te", "Rh", "Rh", "Rh", "Rh", "Rh", "Rh", "Rh", "Rh", "Rh", "Rh", "Rh", "Rh", "Rh", "Rh", "Rh", "Rh", "Te", "Te", "Te", "Te", "Te", "Te", "Te", "Te", "Te", "Te", "Te", "Te", "Te", "Te", "Te", "Te"], "positions_A": [[-18.446, -0.658, 24.325], [-18.464, 1.852, 20.174], [-16.275, 0.608, 22.242], [-18.449, -0.681, 18.441], [-18.448, 1.888, 26.045], [-20.623, 3.135, 24.312], [-20.625, 5.678, 20.142], [-18.469, 4.4, 22.228], [-20.636, 3.151, 18.426], [-20.629, 5.675, 26.033], [-22.803, 6.929, 24.302], [-22.812, 9.48, 20.166], [-20.616, 8.204, 22.221], [-22.816, 6.998, 18.422], [-22.799, 9.447, 26.042], [-16.269, 3.135, 24.303], [-16.28, 5.648, 20.142], [-14.092, 4.394, 22.223], [-16.315, 3.093, 18.431], [-16.269, 5.656, 26.031], [-18.442, 6.92, 24.299], [-18.422, 9.434, 20.136], [-16.248, 8.164, 22.226], [-18.452, 6.922, 18.38], [-18.435, 9.44, 26.032], [-20.626, 10.699, 24.309], [-20.628, 13.208, 20.189], [-18.422, 11.955, 22.225], [-20.602, 10.713, 18.419], [-20.61, 13.232, 26.037], [-14.076, 6.924, 24.309], [-14.046, 9.433, 20.165], [-11.874, 8.182, 22.28], [-14.095, 6.904, 18.425], [-14.081, 9.432, 26.047], [-16.251, 10.692, 24.304], [-16.221, 13.21, 20.186], [-14.051, 11.948, 22.247], [-16.196, 10.679, 18.419], [-16.252, 13.23, 26.016], [-18.444, 14.481, 24.295], [-18.465, 17.004, 20.189], [-16.251, 15.756, 22.206], [-18.427, 14.447, 18.466], [-18.445, 17.017, 26.011], [-9.697, 6.925, 24.322], [-9.698, 9.448, 20.184], [-7.506, 8.2, 22.276], [-9.724, 6.955, 18.441], [-9.696, 9.444, 26.063], [-11.879, 10.704, 24.328], [-11.856, 13.235, 20.19], [-9.708, 11.966, 22.286], [-11.857, 10.717, 18.439], [-11.893, 13.247, 26.043], [-14.058, 14.489, 24.299], [-14.056, 17.048, 20.18], [-11.881, 15.777, 22.227], [-14.023, 14.516, 18.461], [-14.071, 17.026, 26.012], [-16.259, 18.287, 24.294], [-16.273, 20.828, 20.193], [-14.059, 19.568, 22.234], [-16.295, 18.31, 18.47], [-16.263, 20.793, 26.034], [-3.276, 11.429, 15.105], [-6.016, 8.578, 15.223], [-2.234, 7.616, 15.209], [-8.689, 5.65, 15.209], [-4.917, 4.731, 15.276], [-1.059, 3.811, 15.27], [-11.418, 2.818, 15.087], [-7.643, 1.821, 15.191], [-3.798, 0.94, 15.266], [0.08, 0.051, 15.184], [-10.428, -0.969, 15.108], [-6.586, -1.927, 15.22], [-2.716, -2.781, 15.216], [-9.31, -4.741, 15.223], [-5.442, -5.674, 15.242], [-8.114, -8.521, 15.205], [-3.847, 9.191, 13.82], [-6.505, 6.338, 13.871], [-2.728, 5.36, 13.9], [-9.206, 3.455, 13.806], [-5.439, 2.519, 13.894], [-1.625, 1.608, 13.887], [-12.019, 0.631, 13.738], [-8.207, -0.368, 13.81], [-4.401, -1.242, 13.864], [-4.932, 13.019, 13.81], [-10.966, -3.21, 13.82], [-7.115, -4.14, 13.847], [-7.65, 10.151, 13.847], [-9.805, -6.97, 13.865], [-10.304, 7.257, 13.84], [-13.05, 4.442, 13.8], [-12.579, -1.609, 12.423], [-4.333, 6.949, 12.485], [-11.476, -5.432, 12.482], [-7.016, 4.129, 12.48], [-3.268, 3.166, 12.51], [-10.372, -9.151, 12.473], [-9.793, 1.254, 12.418], [-6.017, 0.332, 12.479], [-2.231, -0.568, 12.478], [-13.663, 2.252, 12.416], [-8.762, -2.589, 12.456], [-4.943, -3.448, 12.481], [-5.481, 10.794, 12.456], [-7.616, -6.35, 12.478], [-8.129, 7.926, 12.48], [-10.838, 5.061, 12.447], [-3.279, 11.359, 9.743], [-6.012, 8.519, 9.743], [-2.186, 7.573, 9.743], [-8.744, 5.68, 9.743], [-4.919, 4.733, 9.743], [-1.093, 3.786, 9.743], [-11.477, 2.84, 9.743], [-7.651, 1.893, 9.743], [-3.826, 0.947, 9.743], [0.0, 0.0, 9.743], [-10.384, -0.947, 9.743], [-6.558, -1.893, 9.743], [-2.732, -2.84, 9.743], [-9.291, -4.733, 9.743], [-5.465, -5.68, 9.743], [-8.198, -8.519, 9.743], [-3.826, 9.15, 8.394], [-6.558, 6.31, 8.394], [-2.732, 5.364, 8.394], [-9.291, 3.471, 8.394], [-5.465, 2.524, 8.394], [-1.64, 1.578, 8.394], [-12.023, 0.631, 8.394], [-8.198, -0.316, 8.394], [-4.372, -1.262, 8.394], [-4.919, 12.937, 8.394], [-10.93, -3.155, 8.394], [-7.105, -4.102, 8.394], [-7.651, 10.097, 8.394], [-9.837, -6.942, 8.394], [-10.384, 7.257, 8.394], [-13.116, 4.417, 8.394], [-12.57, -1.578, 7.0], [-4.372, 6.942, 7.0], [-11.477, -5.364, 7.0], [-7.105, 4.102, 7.0], [-3.279, 3.155, 7.0], [-10.384, -9.15, 7.0], [-9.837, 1.262, 7.0], [-6.012, 0.316, 7.0], [-2.186, -0.631, 7.0], [-13.663, 2.209, 7.0], [-8.744, -2.524, 7.0], [-4.919, -3.471, 7.0], [-5.465, 10.728, 7.0], [-7.651, -6.31, 7.0], [-8.198, 7.888, 7.0], [-10.93, 5.048, 7.0]]}, "structure_after_dft": {"cell_A": [[-4.372, 15.145, 0.0], [-10.93, -11.359, 0.0], [0.0, 0.0, 33.063]], "symbols": ["Bi", "Bi", "Te", "Te", "Te", "Bi", "Bi", "Te", "Te", "Te", "Bi", "Bi", "Te", "Te", "Te", "Bi", "Bi", "Te", "Te", "Te", "Bi", "Bi", "Te", "Te", "Te", "Bi", "Bi", "Te", "Te", "Te", "Bi", "Bi", "Te", "Te", "Te", "Bi", "Bi", "Te", "Te", "Te", "Bi", "Bi", "Te", "Te", "Te", "Bi", "Bi", "Te", "Te", "Te", "Bi", "Bi", "Te", "Te", "Te", "Bi", "Bi", "Te", "Te", "Te", "Bi", "Bi", "Te", "Te", "Te", "Te", "Te", "Te", "Te", "Te", "Te", "Te", "Te", "Te", "Te", "Te", "Te", "Te", "Te", "Te", "Te", "Rh", "Rh", "Rh", "Rh", "Rh", "Rh", "Rh", "Rh", "Rh", "Rh", "Rh", "Rh", "Rh", "Rh", "Rh", "Rh", "Te", "Te", "Te", "Te", "Te", "Te", "Te", "Te", "Te", "Te", "Te", "Te", "Te", "Te", "Te", "Te", "Te", "Te", "Te", "Te", "Te", "Te", "Te", "Te", "Te", "Te", "Te", "Te", "Te", "Te", "Te", "Te", "Rh", "Rh", "Rh", "Rh", "Rh", "Rh", "Rh", "Rh", "Rh", "Rh", "Rh", "Rh", "Rh", "Rh", "Rh", "Rh", "Te", "Te", "Te", "Te", "Te", "Te", "Te", "Te", "Te", "Te", "Te", "Te", "Te", "Te", "Te", "Te"], "positions_A": [[-18.447, -0.658, 24.274], [-18.456, 1.853, 20.147], [-16.276, 0.601, 22.196], [-18.453, -0.68, 18.427], [-18.448, 1.888, 25.981], [-20.625, 3.14, 24.26], [-20.62, 5.674, 20.103], [-18.472, 4.396, 22.182], [-20.632, 3.144, 18.401], [-20.631, 5.675, 25.964], [-22.806, 6.937, 24.241], [-22.819, 9.466, 20.135], [-20.617, 8.204, 22.173], [-22.82, 6.982, 18.395], [-22.795, 9.447, 25.975], [-16.273, 3.132, 24.243], [-16.28, 5.657, 20.107], [-14.093, 4.389, 22.176], [-16.305, 3.093, 18.404], [-16.269, 5.652, 25.961], [-18.444, 6.922, 24.241], [-18.432, 9.433, 20.096], [-16.249, 8.161, 22.178], [-18.45, 6.918, 18.352], [-18.432, 9.438, 25.962], [-20.623, 10.702, 24.252], [-20.636, 13.199, 20.148], [-18.419, 11.954, 22.177], [-20.609, 10.707, 18.388], [-20.608, 13.233, 25.972], [-14.08, 6.923, 24.254], [-14.056, 9.446, 20.14], [-11.877, 8.178, 22.235], [-14.093, 6.91, 18.4], [-14.081, 9.427, 25.981], [-16.246, 10.694, 24.245], [-16.229, 13.211, 20.148], [-14.047, 11.948, 22.204], [-16.202, 10.685, 18.391], [-16.252, 13.227, 25.948], [-18.442, 14.479, 24.238], [-18.466, 17.006, 20.153], [-16.251, 15.754, 22.161], [-18.427, 14.455, 18.43], [-18.444, 17.017, 25.942], [-9.7, 6.931, 24.27], [-9.702, 9.448, 20.169], [-7.504, 8.199, 22.23], [-9.719, 6.954, 18.424], [-9.694, 9.443, 26.006], [-11.878, 10.706, 24.277], [-11.85, 13.236, 20.156], [-9.709, 11.966, 22.243], [-11.858, 10.71, 18.427], [-11.896, 13.244, 25.98], [-14.055, 14.496, 24.242], [-14.057, 17.044, 20.151], [-11.882, 15.776, 22.184], [-14.029, 14.512, 18.431], [-14.07, 17.025, 25.943], [-16.263, 18.289, 24.235], [-16.28, 20.833, 20.153], [-14.064, 19.572, 22.189], [-16.285, 18.3, 18.433], [-16.26, 20.789, 25.968], [-3.313, 11.414, 15.069], [-6.044, 8.582, 15.199], [-2.249, 7.595, 15.175], [-8.684, 5.665, 15.178], [-4.923, 4.73, 15.239], [-1.068, 3.797, 15.237], [-11.426, 2.829, 15.052], [-7.646, 1.816, 15.155], [-3.825, 0.938, 15.231], [0.052, 0.051, 15.142], [-10.428, -0.996, 15.078], [-6.6, -1.953, 15.197], [-2.757, -2.781, 15.184], [-9.312, -4.773, 15.198], [-5.452, -5.677, 15.23], [-8.109, -8.519, 15.179], [-3.869, 9.173, 13.825], [-6.502, 6.35, 13.86], [-2.733, 5.346, 13.883], [-9.205, 3.47, 13.823], [-5.454, 2.525, 13.875], [-1.656, 1.604, 13.873], [-12.032, 0.622, 13.791], [-8.209, -0.382, 13.818], [-4.438, -1.239, 13.852], [-4.973, 13.014, 13.82], [-10.967, -3.242, 13.833], [-7.122, -4.162, 13.843], [-7.68, 10.152, 13.84], [-9.812, -6.993, 13.855], [-10.301, 7.271, 13.837], [-13.066, 4.45, 13.813], [-12.581, -1.616, 12.446], [-4.328, 6.944, 12.467], [-11.473, -5.45, 12.471], [-7.035, 4.146, 12.469], [-3.288, 3.161, 12.488], [-10.397, -9.174, 12.461], [-9.814, 1.255, 12.441], [-6.046, 0.341, 12.46], [-2.264, -0.581, 12.466], [-13.681, 2.236, 12.439], [-8.772, -2.599, 12.455], [-4.966, -3.449, 12.46], [-5.497, 10.782, 12.452], [-7.629, -6.366, 12.458], [-8.134, 7.928, 12.46], [-10.856, 5.063, 12.451], [-3.279, 11.359, 9.808], [-6.012, 8.519, 9.808], [-2.186, 7.573, 9.808], [-8.744, 5.68, 9.808], [-4.919, 4.733, 9.808], [-1.093, 3.786, 9.808], [-11.477, 2.84, 9.808], [-7.651, 1.893, 9.808], [-3.826, 0.947, 9.808], [0.0, 0.0, 9.808], [-10.384, -0.947, 9.808], [-6.558, -1.893, 9.808], [-2.732, -2.84, 9.808], [-9.291, -4.733, 9.808], [-5.465, -5.68, 9.808], [-8.198, -8.519, 9.808], [-3.826, 9.15, 8.466], [-6.558, 6.31, 8.466], [-2.732, 5.364, 8.466], [-9.291, 3.471, 8.466], [-5.465, 2.524, 8.466], [-1.64, 1.578, 8.466], [-12.023, 0.631, 8.466], [-8.198, -0.316, 8.466], [-4.372, -1.262, 8.466], [-4.919, 12.937, 8.466], [-10.93, -3.155, 8.466], [-7.105, -4.102, 8.466], [-7.651, 10.097, 8.466], [-9.837, -6.942, 8.466], [-10.384, 7.257, 8.466], [-13.116, 4.417, 8.466], [-12.57, -1.578, 7.072], [-4.372, 6.942, 7.072], [-11.477, -5.364, 7.072], [-7.105, 4.102, 7.072], [-3.279, 3.155, 7.072], [-10.384, -9.15, 7.072], [-9.837, 1.262, 7.072], [-6.012, 0.316, 7.072], [-2.186, -0.631, 7.072], [-13.663, 2.209, 7.072], [-8.744, -2.524, 7.072], [-4.919, -3.471, 7.072], [-5.465, 10.728, 7.072], [-7.651, -6.31, 7.072], [-8.198, 7.888, 7.072], [-10.93, 5.048, 7.072]]}}], "notes_on_the_results": {"notes": ["in the first cell, the contact's top layer has distorted, by up to 0.08 Å, as in a charge density wave that fits this cell or by the sheet's pull, while the slab's bottom was held flat, so the barriers include any change that this makes in the contact", "in the second cell, the contact's top layer has distorted, by up to 0.13 Å, as in a charge density wave that fits this cell or by the sheet's pull, while the slab's bottom was held flat, so the barriers include any change that this makes in the contact", "a negative electron barrier means that there is none, and its size is overstated, by up to 0.79 eV, since in the slab's own method, which has no spin–orbit coupling, that band begins to fill so much later"]}, "run_times": ["starting structure from the learned potential PET-MAD, 2 runs (89 to 161 atoms): 41 to 60 s each on 16 vCPUs (AMD EPYC).", "r²SCAN+rVV10 relaxation in our DFT code (89 atoms): 985 s on 16 vCPUs (Intel Xeon).", "r²SCAN+rVV10 single point in our DFT code, 2 runs (89 to 161 atoms): 172 to 572 s each on 60 vCPUs (AMD EPYC).", "r²SCAN+rVV10 single points on the whole and its two parts in our DFT code (89 atoms): 1,110 s on 16 vCPUs (Intel Xeon).", "r²SCAN+rVV10 relaxation in our DFT code (161 atoms): 2,875 s on 60 vCPUs (AMD EPYC).", "r²SCAN+rVV10 single points on the whole and its two parts in our DFT code (161 atoms): 1,286 s on 60 vCPUs (Intel Xeon).", "single point in r²SCAN+rVV10, in our DFT code (54 atoms): 72 s on 16 vCPUs (AMD EPYC).", "single point in r²SCAN+rVV10, in our DFT code (96 atoms): 95 s on 32 vCPUs (Intel Xeon).", "HSE06 run on the free sheet of Bi₂Te₃ for its spin–orbit shifts, without the coupling, started from r²SCAN, in our DFT code (5 atoms): 61 s on 16 vCPUs (Intel Xeon).", "HSE06 run on the free sheet of Bi₂Te₃ for its spin–orbit shifts, with the coupling, started from r²SCAN, in our DFT code (5 atoms): 1,877 s on 16 vCPUs (Intel Xeon)."]}